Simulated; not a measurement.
{"material": "rutile TiO₂ with 2 Al for Ti and 1 O vacancy in 16 formula units, in the lowest arrangement found, as a (100) film at −1% biaxial strain", "wanted": "its permittivity, soft modes and gap, as a capacitor's dielectric", "series": ["rutile TiO₂ with 2 Al for Ti and 1 O vacancy in 16 formula units, in the lowest arrangement found, as a (hkl) film at −1% biaxial strain: the film's plane changes", "rutile TiO₂ with 2 Al for Ti and 1 O vacancy in 16 formula units, in the lowest arrangement found, as a (100) film under biaxial strain: the strain changes", "rutile TiO₂ with n times 2 Al for Ti and 1 O vacancy, in the lowest arrangement found, as a (100) film at −1% biaxial strain: the share changes"], "method": "Plane-wave PAW DFT in VASP 6.6.1 (a patched build, r10), at 0 K and without spin, in a neutral periodic cell, Ti₁₄Al₂O₃₁. It has a cutoff of 600 eV, mostly the GW potentials, a correction for Pulay stress, and 8 k-points, moved a quarter of a step off Γ. The learned potential PET-MAD relaxed all 44 distinct arrangements of the added and missing atoms, and the film keeps the stress-free cell's. It then searched for distortions from 33 shaken starts, and PBEsol relaxed its lowest minimum. The arrangements had two searches, of which the second and longer favoured symmetric ones, and replaced the first only if PBEsol put it 3 meV per formula unit lower. Each functional relaxed the atoms and the lattice itself, and went on downhill wherever a vibration at Γ was unstable, alone or with a strain, whose stiffness was taken from the learned potential. So only distortions with this cell's period were tried. The film is a bulk cell with no surfaces, which can stretch and shear out of its plane. Its strain is counted from the stress-free cell's lattice in the same functional, with the shear that its dopants' order gives it, and is positive in tension. Force constants are by central differences: along all 138 directions in PBEsol, and along the soft and polar ones (15 in r²SCAN+rVV10 and 16 in the LDA) in the others, with PBEsol's between the rest. Optical permittivities and Born charges are by perturbation theory, which VASP doesn't have for meta-GGAs. So each permittivity that is labelled r²SCAN+rVV10 has that functional's structure and forces, but PBEsol's optical part and Born charges on that structure. For fields of 1 MV/cm, the atoms are relaxed at fixed strain under the field's forces on their zero-field Born charges, with the symmetry that the field leaves. Gaps are on a finer mesh through Γ. A hybrid's is for the r²SCAN+rVV10 structure, as PBEsol's gap there plus the hybrid's change from it on a coarse mesh. The dielectric-dependent hybrid is PBE0 with its share of exact exchange set to 1 over PBEsol's mean optical permittivity there.", "definitions": "Permittivities are relative and at fixed strain, for one domain with classical ions at 0 K, and have no part from moving walls, hopping defects or carriers. a, b and c are the conventional axes of the ideal rutile structure, as this cell deforms them. Where it shears them, values along a, b and c are along the three perpendicular directions that lie nearest to them. A mean is a third of the trace. A numerical range is for every force constant being 0.1 eV/Å² stiffer or softer, and a permittivity is given as over a value where a direction that carries a dipole is too flat to resolve. The permittivity between two fields is the change in electric displacement over the change in field, each applied to the relaxed cell. An axis's soft mode is the lowest transverse vibration that gives at least a tenth of the ions' permittivity along it, or else the one that gives most. Where several give about a tenth, a slight change in the forces can change which that is. Even with no strain, a film's plane can split equal vibrations, and so their share. A negative frequency is an imaginary one. A polar distortion is one that allows a polarisation which the ions on their ideal sites wouldn't, and may be only a dopant's off-centring. Shifts are from the nearest ideal sites, less the anions' mean shift. Their polarisation has no part from the electrons, and includes that of the atoms that move around a dopant or vacancy, which isn't ferroelectricity. Space groups hold within 0.012 Å, and coordinations are Hoppe's effective ones. A cell's framework is the bonds of the cations on Ti's sites, up to 1.3 times each one's mean length. The cell counts as its phase while it keeps most of the ideal framework's bonds, gains few others, and keeps roughly its shape, so it may be tilted, distorted, or rebuilt around a dopant.", "known_errors": ["Against measurements, where the first method is judged by marks that were set beforehand. In these checks alone, a cell with any polar distortion counts as having a 1/ε of 0, since none of the measured crystals is ferroelectric.", "1/ε of rutile, anatase, SnO₂ and GeO₂ at room temperature, in r²SCAN+rVV10, PBEsol and the LDA: 7 values are off by a mean 27%, 31% and 21%, or with signs −23%, −31% and −19% (mark 20%). That misses.", "1/ε of rutile, titanates and BaZrO₃ under 50 K, in r²SCAN+rVV10, PBEsol and the LDA: 6 values are off by a mean 32%, 49% and 31%, or with signs −27%, −49% and −2.7% (mark 20%). That misses.", "1/ε between undoped oxides or their axes, in r²SCAN+rVV10, PBEsol and the LDA: 20 changes are off by 23%, 24% and 26% of their mean size (mark 50%); the sign is right in 20, 20 and 20 of 20 (mark 80%). That passes. Scored again afterwards, with each polar cell's own permittivity: 20 changes are off by 24%, 26% and 26% of their mean size; the sign is right in 20, 19 and 20 of 20.", "1/ε with doping or alloying, in rutile, perovskites and MgO, where Al in rutile has only a sign, in r²SCAN+rVV10, PBEsol and the LDA: 7 changes are off by 132%, 122% and 136% of their mean size (mark 50%); the sign is right in 8, 5 and 7 of 10 (mark 80%). That misses. Scored again afterwards, with each polar cell's own permittivity: 7 changes are off by 62%, 72% and 63% of their mean size; the sign is right in 8, 6 and 7 of 10.", "Anatase's soft mode under strain, with no measurement on strained rutile, in r²SCAN+rVV10, PBEsol and the LDA: 3 changes are off by 113%, 121% and 62% of their mean size (mark 50%); the sign is right in 3, 3 and 3 of 3 (mark 100%). That misses.", "SrTiO₃'s permittivity between ±1 MV/cm at room temperature, from a fit that is probably extrapolated, and which of two directions in rutile a field lowers more, in r²SCAN+rVV10, PBEsol and the LDA: 1 value is off by 39%, 54% and 17%, or with signs 39%, 54% and 17% (mark 30%); the sign is right in 1, 1 and 1 of 1 (mark 100%). That misses.", "Undoped oxides' soft modes at room temperature, in r²SCAN+rVV10, PBEsol and the LDA: 11 values are off by a mean 17%, 27% and 15%, or with signs −14%, −27% and −9% (mark 15%). That misses.", "Lattice constants from rutile to RuO₂, IrO₂ and SnO₂, in r²SCAN+rVV10, PBEsol and the LDA: 6 changes are off by 10%, 17% and 16% of their mean size (mark 20%); the sign is right in 6, 6 and 6 of 6 (mark 100%). That passes.", "Undoped oxides' lattice constants at room temperature, in r²SCAN+rVV10, PBEsol and the LDA: 12 values are off by a mean 0.2%, 0.3% and 1.2%, or with signs −0.2%, −0.3% and −1.2% (mark 0.5%). That passes.", "Undoped oxides' optical permittivity, which for the first method is PBEsol's on its structure, in r²SCAN+rVV10, PBEsol and the LDA: 7 values are off by a mean 15%, 16% and 15%, or with signs 15%, 16% and 15% (mark 10%). That misses.", "Undoped oxides' gaps, mostly optical ones, in HSE06, the dielectric-dependent hybrid, r²SCAN+rVV10, PBEsol and the LDA: 18 values are off by a mean 8%, 6%, 29%, 42% and 40%, or with signs −2.6%, 3.0%, −29%, −42% and −40% (mark 10%); 11 changes are off by 38%, 20%, 38%, 48% and 43% of their mean size (mark 50%); the sign is right in 10, 11, 10, 9 and 10 of 11 (mark 80%). That passes.", "Undoped rutile TiO₂ is much too soft here. Its permittivity in r²SCAN+rVV10 is about 270 along a and 440 along c, against a measured 90 and 167 at room temperature, and 115 and 251 at 4 K (Samara and Peercy). So it probably turns polar too readily with strain or dopants. In PBEsol even the stress-free crystal distorts, by its vibration at (½, ½, ¼), which the real one doesn't.", "A ferroelectric cell's permittivity is that of one frozen domain. So a dopant or strain that makes it more polar can lower it here, and yet raise it at room temperature, by bringing the Curie point nearer. No such permittivity has a check against measurements.", "A finer k-mesh moved a soft mode's force constant by up to 0.1 eV/Å² in rutile, anatase and SrTiO₃, which is about 3% of a permittivity of 100, and 30% of one of 1,000. Equivalent axes can differ by as much. Four cases were repeated whole on finer meshes, which moved their gaps by under 1%.", "In the first 63 repeats in Quantum ESPRESSO, with other potentials, PBEsol's 1/ε differed by a median 3%. Soft crystals differed more: KTaO₃'s permittivity was about 330 here and 2,500 there, and BaO's 109 and 75.", "A doped cell is one arrangement, and not an average over them. So the arrangement, and the cell's shape, can decide the sign of a change, and of a trend with the share.", "The learned potential slightly favours polar forms. Of the first 135 cells that were searched again from another seed, two ended lower, by 1 and 4 meV per formula unit. "], "doubts": ["Some of these results are doubtful; see the notes after them."], "static_permittivity_normal_to_the_film": {"r²SCAN+rVV10": 86.0, "LDA": 75.6}, "principal_static_permittivities": {"r²SCAN+rVV10": [56.9, 106, 259], "LDA": [54.4, 88.3, 218]}, "optical_permittivity_along_a_b_c": {"LDA": [6.3, 6.17, 7.68]}, "normal to the film": {"static_permittivity's_numerical_range": {"r²SCAN+rVV10": [81.9, 90.7], "LDA": [72.7, 79.0]}, "permittivity_between_fields_of_±1_MV_per_cm": {"r²SCAN+rVV10": 80.1, "LDA": 72.4}, "polarisation_gained_in_each_field_uC_per_cm2": {"r²SCAN+rVV10": [7.31, 6.69], "LDA": [6.37, 6.26]}, "energy_stored_in_each_field_J_per_cm3": {"r²SCAN+rVV10": [3.55, 3.19], "LDA": [3.12, 3.07]}}, "soft_mode_along_a_b_c_per_cm": {"r²SCAN+rVV10": [85, 85, 69], "LDA": [88, 88, 80]}, "its_share_of_the_ions'_permittivity": {"r²SCAN+rVV10": [0.45, 0.4, 0.5], "LDA": [0.37, 0.3, 0.44]}, "gap_eV": {"r²SCAN+rVV10": 2.34, "LDA": 1.95, "HSE06": 3.53, "dielectric-dependent hybrid": 3.33}, "dielectric-dependent_hybrid's_share_of_exact_exchange": 0.15, "space_group": {"r²SCAN+rVV10": "Cm, whose arrangement is itself polar", "PBEsol": "Cm, whose arrangement is itself polar", "LDA": "Cm, whose arrangement is itself polar"}, "a_b_c_A": {"r²SCAN+rVV10": [4.625, 4.523, 2.911], "LDA": [4.594, 4.491, 2.883]}, "angles_deg": {"r²SCAN+rVV10": [90.0, 90.0, 88.9], "LDA": [90.0, 90.0, 88.9]}, "volume_per_formula_unit_A3": {"r²SCAN+rVV10": 30.44, "LDA": 29.74}, "polarisation_of_the_ions'_shifts_by_formal_charges_uC_per_cm2": {"r²SCAN+rVV10": 7.7, "LDA": 7.9}, "as_a_film": {"normal_along_a_b_c": [1.0, -0.01, 0.0], "energy_over_the_stress-free_cell_meV_per_formula_unit": {"r²SCAN+rVV10": 6.1, "LDA": 5.8}}, "what_explains_them_in_r²SCAN+rVV10": {"by_element": {"Al": {"shortest_bond_A": 1.854, "coordination": 5.9, "largest_shift_A": 0.07}, "Ti": {"shortest_bond_A": 1.747, "coordination": 5.6, "largest_shift_A": 0.38}, "O": {"largest_shift_A": 0.18}}, "framework's_bonds": {"ideal": 93, "lost": 0, "new": 0}, "cations_on_the_sites_beside_each_anion_vacancy": ["Ti Ti Ti"], "valence_edge": {"elements'_shares": {"O": 0.97}}, "conduction_edge": {"elements'_shares": {"Ti": 0.95, "O": 0.05}}}, "changes": {"from": "rutile TiO₂ with 2 Al for Ti and 1 O vacancy in 16 formula units, in the lowest arrangement found, as a (100) film at 0% biaxial strain", "1000 over the static permittivity normal to the film": {"r²SCAN+rVV10": 1.1, "LDA": 0.8, "methods_agree_on_the_sign": "no"}, "the permittivity between fields of ±1 MV/cm normal to the film": {"r²SCAN+rVV10": -7.0, "LDA": -4.3, "methods_agree_on_the_sign": "yes"}, "the gap, in eV": {"r²SCAN+rVV10": 0.03, "LDA": 0.02, "HSE06": 0.02, "dielectric-dependent hybrid": 0.03, "methods_agree_on_the_sign": "no"}}, "r²SCAN+rVV10_structure": {"cell_A": [[4.667, 4.567, 5.823], [4.667, 4.567, -5.823], [-4.582, 4.478, -5.823]], "fractional_positions": {"Al": "0.1231 0.3661 0.9993; 0.3654 0.1237 0.9993", "Ti": "0.0096 0.0097 0.9999; 0.1214 0.8741 0.4967; 0.0011 0.4918 0.5093; 0.3707 0.6247 0.4967; 0.2464 0.2471 0.4997; 0.6243 0.3708 0.5033; 0.4909 0.0022 0.4886; 0.8742 0.1210 0.5033; 0.2708 0.7624 0.9994; 0.6315 0.9159 0.0008; 0.4725 0.4705 0.0019; 0.9167 0.6308 0.0008; 0.7618 0.2714 0.9994; 0.7468 0.7467 0.4997", "O": "0.0980 0.0934 0.5050; 0.2242 0.2754 0.6992; 0.4749 0.0222 0.7014; 0.0165 0.4710 0.2971; 0.1188 0.5862 0.0049; 0.2699 0.2203 0.3000; 0.1472 0.1523 0.9948; 0.3394 0.3339 0.0055; 0.5911 0.1139 0.0049; 0.0251 0.9647 0.8060; 0.2885 0.7197 0.8070; 0.1484 0.6517 0.4967; 0.3442 0.8472 0.4970; 0.5267 0.4816 0.8070; 0.2244 0.7760 0.1940; 0.3974 0.4024 0.4955; 0.5984 0.5930 0.5050; 0.7707 0.2191 0.8060; 0.4854 0.5309 0.1941; 0.6463 0.1536 0.4927; 0.8517 0.3391 0.5126; 0.7250 0.2913 0.1941; 0.9699 0.0304 0.1940; 0.7236 0.7735 0.7014; 0.9746 0.5251 0.6992; 0.5203 0.9699 0.3000; 0.4023 0.9123 0.9946; 0.7681 0.7195 0.2971; 0.8443 0.8391 0.0051; 0.9069 0.4076 0.9946; 0.8979 0.9019 0.4955"}}, "notes_on_the_results": {"doubts": ["In PBEsol the cell is polar, so its permittivity may be a frozen ferroelectric's, and far from that at room temperature."]}, "run_times": ["a search with the learned potential PET-MAD, 2 runs (47 atoms): 140 to 302 s each on 16 vCPUs (AMD EPYC).", "a search with the learned potential PET-MAD (47 atoms): 489 s on 32 vCPUs (AMD EPYC).", "PBEsol relaxation in VASP, 7 runs (47 atoms): 439 to 1,021 s each on 32 vCPUs (AMD EPYC, Intel Xeon).", "PBEsol forces on displaced atoms in VASP, 26 runs (47 atoms): 840 to 2,629 s each on 32 vCPUs (AMD EPYC, Intel Xeon).", "r²SCAN+rVV10 relaxation in VASP, 4 runs (47 atoms): 1,119 to 1,825 s each on 32 vCPUs (AMD EPYC, Intel Xeon).", "PBEsol permittivity and Born charges by perturbation theory in VASP, 3 runs (47 atoms): 3,004 to 4,740 s each on 32 vCPUs (AMD EPYC, Intel Xeon).", "r²SCAN+rVV10 forces on displaced atoms in VASP, 11 runs (47 atoms): 873 to 1,759 s each on 32 vCPUs (AMD EPYC, Intel Xeon).", "r²SCAN+rVV10 relaxation under constant forces in VASP, 2 runs (47 atoms): 1,556 to 2,450 s each on 32 vCPUs (AMD EPYC).", "r²SCAN+rVV10 levels on a fine mesh in VASP (47 atoms): 780 s on 32 vCPUs (Intel Xeon).", "PBEsol relaxation under constant forces in VASP, 2 runs (47 atoms): 475 to 751 s each on 32 vCPUs (AMD EPYC, Intel Xeon).", "PBEsol levels on a fine mesh in VASP, 3 runs (47 atoms): 510 to 966 s each on 32 vCPUs (AMD EPYC).", "LDA relaxation in VASP, 2 runs (47 atoms): 603 to 993 s each on 32 vCPUs (AMD EPYC).", "LDA forces on displaced atoms in VASP, 6 runs (47 atoms): 435 to 1,676 s each on 32 vCPUs (AMD EPYC).", "LDA permittivity and Born charges by perturbation theory in VASP (47 atoms): 2,526 s on 32 vCPUs (AMD EPYC).", "LDA relaxation under constant forces in VASP, 2 runs (47 atoms): 523 to 612 s each on 32 vCPUs (AMD EPYC).", "LDA levels on a fine mesh in VASP (47 atoms): 971 s on 32 vCPUs (AMD EPYC).", "HSE06 single point in VASP, 2 runs (47 atoms): 1,367 to 1,633 s each on 32 vCPUs (AMD EPYC, Intel Xeon).", "dielectric-dependent hybrid single point in VASP (47 atoms): 1,123 s on 32 vCPUs (AMD EPYC)."]}